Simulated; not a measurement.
{"formula": "Rb2CaBrCl3", "space_group": "Immm", "property": "effective masses", "method": {"name": "r²SCAN+rVV10 without spin–orbit coupling or phonons, as the bare bands' conductivity masses, averaged over each edge's carriers at 300 K", "program": "The DFT code and BoltzTraP2 26.3.1", "known_error": "We have no test on bands as narrow as its holes', whose masses depend strongly on the functional, and whose real carriers often hop as small polarons, while in our tests the electrons' masses of 12 semiconductors were 8% off HSE06's."}, "notes": ["A carrier's mass is the harmonic mean over directions.", "The distance to the next band is the least at one k-point, among the states within 0.1 eV of the edge.", "Coordinates of k are in the reciprocal axes of the conventional cell.", "The remaining notes are on the crystal's structure and ground state.", "The gap of a halide in r²SCAN+rVV10 is typically 25 to 35% too narrow, by our tests."], "structure": {"cell": {"a": 5.303, "b": 5.56, "c": 16.416}, "sites": [["Rb", "4i", 0, 0, 0.3573], ["Ca", "2a", 0, 0, 0], ["Br", "2d", 0.5, 0, 0.5], ["Cl", "2b", 0, 0.5, 0.5], ["Cl", "4i", 0, 0, 0.1642]], "relaxed_in": "r²SCAN+rVV10", "starting_structure": "a calculated one from the Alexandria database"}, "values": {"electron_mass_mₑ": 0.46, "electron_masses_by_direction_mₑ": {"along b": 0.45, "along a": 0.45, "along c": 0.47}, "electron_density_of_states_mass_mₑ": 0.45, "effective_density_of_conduction_states_at_300_K_per_cm3": 7.6e+18, "conduction_bottom_at": "Γ", "distance_to_the_next_conduction_band_eV": 0.41, "hole_mass_mₑ": 5.7, "hole_masses_by_direction_mₑ": {"along b": 2.8, "along c": 7.3, "along a": 37}, "hole_density_of_states_mass_mₑ": 8.2, "effective_density_of_valence_states_at_300_K_per_cm3": 5.9e+20, "valence_top_at": "zone-boundary point k = (0.5, 0.5, 0)", "distance_to_the_next_valence_band_eV": 0.04}, "ground_state": {"method": "r²SCAN+rVV10", "program": "dft", "energy_above_hull_meV_per_atom": 59, "magnetic_order": "none"}, "run_times": {"this_property": ["r²SCAN+rVV10 single point with band energies, 2 runs (7 atoms, 36 k-points): 9 s (bands at 4 k-points) and 16 s (bands at 48 k-points) on 4 vCPUs (Intel Xeon).", "r²SCAN+rVV10 single point with band energies, 4 runs (7 atoms, 36 k-points): from 8 s (bands at 283 k-points) to 15 s (bands at 320 k-points) on 16 vCPUs (Intel Xeon), summing to 46 s.", "BoltzTraP2, band interpolation and Boltzmann transport (7 atoms, 6 bands, 451 irreducible k-points): 16 s on 4 vCPUs (Intel Xeon).", "Together these used 15 vCPU-minutes."]}}